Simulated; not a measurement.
{"formula": "NiBi2", "space_group": "C2/m", "property": "plasma frequency and Fermi velocity", "method": {"name": "r²SCAN", "program": "The DFT code and BoltzTraP2 26.3.1", "known_error": "In our tests on 28 metals, its plasma frequencies missed the measured ones by 13% in the median and were mostly too high, most of all in the magnets Fe and FeSn, at 1.7 and 2.6 times the measured."}, "notes": ["BoltzTraP2 interpolated the bands from 2974 irreducible k-points. The sums over the Fermi surface are at 300 K, without spin–orbit coupling. The plasma frequency is Drude's, unscreened. All electrons are taken to have one mean free path λ, which isn't calculated. Correlations that make electrons heavier are left out.", "The remaining notes are on the crystal's structure and ground state.", "The measured crystal that matches it was made under high pressure, and may be only metastable at normal pressure.", "A real form can lie above another if it is made at high pressure or temperature. DFT can also misrank two forms, as r²SCAN puts rutile above anatase, and hcp Co above bcc."], "caution": "The crystal's structure or ground state is in some doubt; see the notes after the results.", "structure": {"cell": {"a": 13.041, "b": 4.059, "c": 5.555, "beta": 100.13}, "sites": [["Ni", "4i", 0.2307, 0, 0.3506], ["Bi", "4i", 0.1632, 0, 0.8193], ["Bi", "4i", 0.4099, 0, 0.6897]], "relaxed_in": "r²SCAN", "starting_structure": "a measured one from the Crystallography Open Database"}, "values": {"plasma_frequency_eV": 4.14, "rms_fermi_velocity_1e5_m_per_s": 5.83, "resistivity_times_mean_free_path_1e-16_ohm_m2": 17.6, "lowest_plasma_frequency_eV": 3.43, "highest_plasma_frequency_eV": 4.79, "resistivity_times_mean_free_path_along_best_axis_1e-16_ohm_m2": 13.0, "resistivity_times_mean_free_path_along_worst_axis_1e-16_ohm_m2": 25.6}, "ground_state": {"method": "r²SCAN", "program": "dft", "energy_above_hull_meV_per_atom": 21, "magnetic_order": "none"}, "notes_on_the_results": {"notes": ["The plasma frequency is 4.79 eV along b, 4.09 at 19° from c and 3.43 at 19° from the normal to the bc plane, with a root mean square of 4.14.", "The resistivity times λ is 13.0 × 10⁻¹⁶ Ω m² along b, 18.4 at 16° from c and 25.6 at 16° from the normal to the bc plane, with a harmonic mean of 17.6.", "The remaining notes are on the crystal's structure and ground state.", "Another structure of this formula, one built by analogy with a form of NiSb₂, in space group Pnnm, lies 7 meV per atom below the crystal."]}, "run_times": {"this_property": ["r²SCAN single point with band energies, 8 runs (6 atoms, 360 k-points): from 7 s (bands at 320 k-points) to 22 s (bands at 1,487 k-points) on 16 vCPUs (AMD EPYC), summing to 1.9 min.", "BoltzTraP2, band interpolation and Boltzmann transport, 4 runs (6 atoms, 5 bands): from 6 s (148 irreducible k-points) to 42 s (2,974 irreducible k-points) on 4 vCPUs (Intel Xeon), summing to 63 s.", "Together these used 35 vCPU-minutes."]}}